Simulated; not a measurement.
{"formula": "AgCuGa2Te2Se2", "space_group": "C2", "property": "lattice thermal conductivity", "of": {"temperature_K": 600}, "method": {"name": "the phonons' Boltzmann equation with three-phonon, four-phonon and isotope scattering, and wave-like tunnelling between branches, on forces from r²SCAN+rVV10", "program": "The DFT code, phono3py 4.13 and FourPhonon 1.3, with our own scripts for the force constants", "known_error": "In our tests near 300 K, some in PBEsol, crystals that were too anharmonic for this method or had imaginary modes came out at 0.3 to 4 times the measured value."}, "notes": ["Ag and Cu are ordered here on sites with like surroundings, over which a real sample may mix them at random. The conductivity is the ordered model's. Scattering by disorder is left out, so the disordered alloy's may be several times lower, above all where it mixes unlike masses.", "Wavevectors q are in the reciprocal axes of the conventional cell.", "The values leave out spin–orbit coupling.", "The remaining notes are on the crystal's structure and ground state.", "r²SCAN+rVV10 puts Cu's and Ag's filled d levels too high, so such a compound's gap is typically 0.6 to 1.1 eV too narrow, and can close.", "With spin–orbit coupling a gap in r²SCAN+rVV10 is usually too narrow, so it needn't be nearer the real one than the gap without."], "caution": "Some of these results are doubtful; see the notes after them.", "structure": {"cell": {"a": 8.38, "b": 11.56, "c": 5.911, "beta": 134.21}, "sites": [["Ag", "2a", 0, 0, 0], ["Cu", "2b", 0, 0.7792, 0.5], ["Ga", "2a", 0, 0.5096, 0], ["Ga", "2b", 0, 0.2717, 0.5], ["Te", "4c", 0.2378, 0.6477, 0.9853], ["Se", "4c", 0.2315, 0.3855, 0.466]], "relaxed_in": "r²SCAN+rVV10", "starting_structure": "a calculated one from the Materials Project"}, "values": {"conductivity_W_per_m_K": null}, "ground_state": {"method": "r²SCAN+rVV10", "program": "dft", "energy_above_hull_meV_per_atom": 34, "magnetic_order": "none"}, "notes_on_the_results": {"notes": ["The conductivity isn't settled, since in displacements as large as thermal motion's at 600 K the cubic forces are 30.6% of the harmonic ones, and we trust force constants of the lattice at rest only up to 30%. Its phonons' widths are on average 7.2% of their frequencies. The fitted force constants give no imaginary phonon.", "The solution itself came to 1.00 W/(m K), as a mean over directions. That and the figures below may be far off, and count as no values. In our tests, crystals that were too anharmonic mostly came out at 0.4 to 0.9 times their measured conductivities, but CuI at 4 times. The force constants were fitted to the forces in 178 randomly displaced supercells, with Born charges found by perturbation theory with r²SCAN.", "By direction, the solution came to 1.01 W/(m K) along a, 0.88 along b and 1.07 along c, and its principal values are 0.88, 1.01 and 1.13. The lowest lies along b.", "The heat capacity is 1.60 MJ/(m³ K). In displacements as large as classical thermal motion's, the cubic forces are 31% of the harmonic ones. The strongest bonds set that figure, which says little of a loosely held atom. Over all the modes, most of which carry little heat, the phonons' widths are on average 7.2% of their frequencies, and would be 4.7% without four-phonon scattering. Four-phonon collisions make 32% of the scattering of those that carry the heat.", "Half of the heat is carried by phonons below 25 cm⁻¹, and nine tenths below 83, in a spectrum that reaches 243 and whose widest gap runs from 182 to 203. Half is carried by free paths of over 26 nm, in modes that hold 0.47% of the heat capacity. Half is carried by phonons that are faster than 1.8 km/s, and half by those that live longer than 12 ps. These medians follow whichever modes still carry the heat, so more scattering can raise them.", "By frequency, in steps of 20 cm⁻¹ from zero, the shares of the heat are 38, 31, 12, 8, 6 and 3%, with 3% above 120. By branch, counted from the lowest at each wavevector, the first 6 carry 31, 26, 13, 5, 5 and 3%, and the other 18 together 17%.", "These are the 8 modes with the largest shares of the heat on this mesh of 1,386 wavevectors, each with its number of equivalent wavevectors, its frequency, speed and lifetime, and their joint share: branch 3 at q = (0, 1/7, 0), ×2, 15 cm⁻¹, 3.6 km/s, 62 ps, 3.6%; branch 1 at q = (1/9, 1/7, 0), ×4, 12 cm⁻¹, 1.9 km/s, 54 ps, 2.3%; branch 1 at q = (1/9, 1/7, −1/11), ×4, 10 cm⁻¹, 1.6 km/s, 82 ps, 2.2%; branch 2 at q = (1/9, 0, −1/11), ×2, 11 cm⁻¹, 2.1 km/s, 76 ps, 2.2%; branch 1 at q = (1/9, 0, −1/11), ×2, 11 cm⁻¹, 2.2 km/s, 71 ps, 2.2%; branch 2 at q = (1/9, 1/7, −1/11), ×4, 15 cm⁻¹, 2.4 km/s, 37 ps, 2.2%; branch 1 at q = (0, 1/7, 0), ×2, 8 cm⁻¹, 2.1 km/s, 96 ps, 1.9%; branch 2 at q = (0, 1/7, 1/11), ×4, 15 cm⁻¹, 1.9 km/s, 45 ps, 1.8%. The modes nearest Γ also stand for the longer waves that the mesh misses, so their shares, and those of the lowest frequencies, depend on the mesh. The four-phonon rates are sampled at random, so the lifetime and share of a mode that is scattered mostly that way can be far off.", "It would be 48% higher without four-phonon scattering, the same with one isotope of each element, and 1% lower by relaxation times, which treat every collision as resisting the flow. Tunnelling between modes gives 15% of it, or 0.15 W/(m K), which is left out of the shares of the heat above. Our own correction for the longest sound waves, which phono3py's mesh samples poorly, gives 12% of the conductivity. In grains of 100 nm, whose walls scatter every phonon, it is 0.76 W/(m K), or 76% as much. That includes 0.15 W/(m K) of tunnelling, which was calculated again with the walls' scattering added to the modes' widths. Of the heat in those grains, tunnelling aside, half is carried below 32 cm⁻¹ and nine tenths below 93, and the lowest three branches carry 60%. With tunnelling, the conductivity within such a grain is 0.77 W/(m K) along a, 0.66 along b and 0.81 along c. Tunnelling isn't calculated again for the mean values without four-phonon scattering and with one isotope of each element, but is held at 0.15 W/(m K).", "By the fitted force constants, the lowest optical mode at Γ is 34 cm⁻¹, with 36% of its kinetic energy on Ag, 23% on Te, 17% on Cu and 16% on Se; and the lowest mode of the waves that double the cell, at q = (1, 0, 1/2), is 31 cm⁻¹, moving the atoms mostly along a, with 45% of its kinetic energy on Te and 43% on Ag. Under 40 cm⁻¹ the fit can be off by tens of cm⁻¹, and can hide a weak instability. A mode can be low because its atoms are heavy, so these shares needn't show which atom is held most loosely.", "At 600 K its phonons are strongly damped. Heat then also shifts their frequencies, which is left out, and can change the value by a third or more.", "A separate calculation of its harmonic spectrum, by frozen waves, found no imaginary mode at its own wavevectors."]}, "run_times": {"this_property": ["Drawing of randomly displaced supercells: 1 s on 4 vCPUs (Intel Xeon).", "r²SCAN+rVV10 single point, 144 runs: from 7 s (32 atoms, 2×2×2 k-mesh) to 26 s (40 atoms, 12 k-points) on 16 vCPUs (AMD EPYC), summing to 34 min.", "r²SCAN+rVV10 single point, 38 runs (24 atoms): from 22 s (9 k-points) to 35 s (12 k-points) on 4 vCPUs (AMD EPYC), summing to 19 min.", "r²SCAN DFPT permittivity and Born charges with their ground state (8 atoms, 200 k-points, further k-points of its own for the field's response): 1.9 min on 16 vCPUs (AMD EPYC).", "phono3py and FourPhonon, phonon Boltzmann transport with three-phonon scattering and randomly sampled four-phonon processes, after a fit of force constants to given forces (8 atoms, 1,386 three-phonon q-points): 6.3 min on 16 vCPUs (AMD EPYC).", "Together these used 13 vCPU-hours."]}}